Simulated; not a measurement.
{"formula": "C16H20FeN14S2", "space_group": "P-1", "property": "relaxed structure and formation energy", "method": {"name": "r²SCAN+rVV10", "program": "dft", "known_error": "On molecular and organic crystals with hydrogen in our tests, none with a Hubbard U, it put 14 formation energies 0.1 eV per atom below their measured enthalpies, and made volumes 5% too small, on average. Its competing phases and elements may have used one too. Put on one zero, their energies agreed within 0.13 meV per atom in nine of ten, but about one magnetic run in fifty ended in another state."}, "notes": ["The hull is built from a list of measured and predicted phases of these elements, in the same method. Most of those were relaxed by a learned potential and then loosely by DFT, which in a few left the potential's cell as it was.", "In our tests the cohesive energies of 22 transition metals missed by 0.4 eV per atom on average, and a compound carries its elements' errors in proportion.", "The formation energy leaves out zero-point energy, which matters with so much hydrogen.", "An organic compound can lie far above the hull and still keep, since its bonds change only over high barriers.", "The groups are judged by their atoms' distances, and leave out bonds to metals.", "A label such as C1 counts that element's sites, in the structure's order.", "Our list of phases has no other structure of this formula, so none was compared.", "The gap in r²SCAN+rVV10 is typically 20 to 30% too narrow, by our tests."], "caution": "Some of these results are doubtful; see the notes after them.", "values": {"formation_energy_eV_per_atom": -0.024, "energy_above_hull_meV_per_atom": 214, "cohesive_energy_eV_per_atom": 4.71, "band_gap_eV": 2.71, "gap_is_direct": false, "least_direct_gap_eV": 2.72, "density_g_per_cm3": 1.7, "volume_Å3_per_atom": 9.76, "magnetic_order": "none", "list_of_orders": [{"order": "parallel spins (3.3 μB on Fe)", "energy_meV_per_magnetic_atom": 0}, {"order": "spins opposed in none of the Fe–Fe pairs at 7.71 Å, all at 8.41 Å and none at 9.50 Å (3.3 μB on Fe)", "energy_meV_per_magnetic_atom": 0.0}, {"order": "spins opposed in none of the Fe–Fe pairs at 7.71 Å, none at 8.41 Å and all at 9.50 Å (3.3 μB on Fe)", "energy_meV_per_magnetic_atom": 0.1}, {"order": "spins opposed in all of the Fe–Fe pairs at 7.71 Å, none at 8.41 Å and none at 9.50 Å (3.3 μB on Fe)", "energy_meV_per_magnetic_atom": 0.2}], "covalent_groups_of_non_metals_per_formula_unit": {"C7H10N6": 2, "CNS": 2}, "dimensions_of_bonding": 1, "is_polar": false, "nearest_neighbours_Å": {"C–H": 1.08, "C–N": 1.18, "C–S": 1.62, "Fe–N": 1.91}, "neighbours": {"Fe": "6 N (2 at 1.91 and 4 at 1.98 Å) [FeN₆ octahedron]", "C1, C3, C5 and C8": "1 H at 1.08 Å and 2 N at 1.32 to 1.36 Å (N–C–N 109 to 114°)", "C2": "1 N at 1.18 Å and 1 S at 1.62 Å (N–C–S 177°)", "C4": "2 H at 1.09 and 1.10 Å (109° apart) and 2 C at 1.52 Å (C–C–C 112°)", "C6 and C7": "2 H at 1.09 Å (108° apart), 1 N at 1.45 to 1.46 Å and 1 C at 1.52 Å (N–C–C 112 to 114°)", "N1": "1 C at 1.18 Å and 1 Fe at 1.91 Å (C–N–Fe 169°)", "N2 and N5": "2 C at 1.33 to 1.36 Å (104° apart) and 1 Fe at 1.98 Å", "N3 and N6": "1 C at 1.32 Å and 1 N at 1.35 Å (C–N–N 103°)", "N4 and N7": "2 C at 1.34 to 1.46 Å and 1 N at 1.35 Å", "H1, H2, H3, H4, H5, H6, H7, H8, H9 and H10": "1 C at 1.08 to 1.10 Å", "S": "1 C at 1.62 Å"}, "lowest_mixture_of_other_formulas": [{"formula": "C3H6N6", "space_group": "P2_1/c", "share_of_atoms": 0.542, "formation_energy_eV_per_atom": -0.23}, {"formula": "C", "share_of_atoms": 0.193}, {"formula": "NH4FeS2", "space_group": "C2/m", "share_of_atoms": 0.151, "formation_energy_eV_per_atom": -0.474, "structure_is_from": "our own calculations"}, {"formula": "NH3", "space_group": "P2_13", "share_of_atoms": 0.113, "formation_energy_eV_per_atom": -0.365, "structure_is_from": "the Materials Project"}], "energy_above_that_mixture_meV_per_atom": 214}, "structure": {"cell": {"a": 7.714, "b": 8.412, "c": 9.504, "alpha": 76.1, "beta": 70.48, "gamma": 63.5}, "sites": [["Fe", "1a", 0, 0, 0], ["C", "2i", 0.1286, 0.31, 0.8893], ["C", "2i", 0.1574, 0.0232, 0.248], ["C", "2i", 0.1744, 0.1722, 0.7118], ["C", "2i", 0.2258, 0.5021, 0.4166], ["C", "2i", 0.3252, 0.6871, 0.8453], ["C", "2i", 0.3519, 0.3393, 0.5037], ["C", "2i", 0.354, 0.5569, 0.2701], ["C", "2i", 0.4479, 0.7889, 0.9538], ["N", "2i", 0.0831, 0.0327, 0.1547], ["N", "2i", 0.0997, 0.1746, 0.86], ["N", "2i", 0.2144, 0.391, 0.7681], ["N", "2i", 0.2426, 0.3013, 0.6563], ["N", "2i", 0.2717, 0.8144, 0.9305], ["N", "2i", 0.3962, 0.3464, 0.1103], ["N", "2i", 0.4774, 0.4095, 0.1786], ["H", "2i", 0.0915, 0.3448, 1.0008], ["H", "2i", 0.1173, 0.4712, 0.391], ["H", "2i", 0.1443, 0.6164, 0.4826], ["H", "2i", 0.1775, 0.0834, 0.6449], ["H", "2i", 0.2289, 0.6605, 0.8025], ["H", "2i", 0.2584, 0.6653, 0.2055], ["H", "2i", 0.4078, 0.2204, 0.4473], ["H", "2i", 0.4568, 0.6017, 0.288], ["H", "2i", 0.4817, 0.3539, 0.5122], ["H", "2i", 0.4587, 0.8694, 0.0206], ["S", "2i", 0.2678, 1.0018, 0.3738]], "relaxed_in": "r²SCAN+rVV10", "before_relaxation": {"source": "a measured one from the Crystallography Open Database", "space_group": "P-1", "cell": {"a": 7.869, "b": 8.604, "c": 9.641, "alpha": 77.95, "beta": 72.34, "gamma": 66.95}, "sites": [["Fe", "1a", 0, 0, 0], ["C", "2i", 0.1371, 0.3214, 0.8645], ["C", "2i", 0.1677, 0.0229, 0.2543], ["C", "2i", 0.1722, 0.1826, 0.6985], ["C", "2i", 0.2334, 0.4853, 0.4053], ["C", "2i", 0.3407, 0.6914, 0.8451], ["C", "2i", 0.349, 0.3366, 0.4921], ["C", "2i", 0.3577, 0.5379, 0.2634], ["C", "2i", 0.4559, 0.7901, 0.9599], ["N", "2i", 0.0837, 0.0583, 0.1658], ["N", "2i", 0.1016, 0.1893, 0.8419], ["N", "2i", 0.2215, 0.3968, 0.7469], ["N", "2i", 0.244, 0.3042, 0.6412], ["N", "2i", 0.2895, 0.812, 0.9303], ["N", "2i", 0.3957, 0.3356, 0.1012], ["N", "2i", 0.4735, 0.3972, 0.175], ["H", "2i", 0.1043, 0.3567, 0.9569], ["H", "2i", 0.1385, 0.4554, 0.3831], ["H", "2i", 0.1672, 0.5806, 0.4638], ["H", "2i", 0.1713, 0.1038, 0.6459], ["H", "2i", 0.2588, 0.6713, 0.8047], ["H", "2i", 0.2771, 0.6277, 0.2073], ["H", "2i", 0.3932, 0.2359, 0.4421], ["H", "2i", 0.4406, 0.5829, 0.2859], ["H", "2i", 0.4603, 0.3573, 0.4952], ["H", "2i", 0.4646, 0.8584, 0.0186], ["S", "2i", 0.2929, 0.9662, 0.374]]}}, "measured": ["Measured at an unlisted temperature: a = 7.869 Å, b = 8.604 Å, c = 9.641 Å, α = 77.95°, β = 72.34° and γ = 66.95° (Gu et al., Crystal Growth & Design, 2008; COD 4503391). The relaxed volume is 9.2% smaller. In the measured cell, the relaxed fractional coordinates put every atom but H within 0.30 Å of its measured place, and every H within 0.41 Å. A measured place of H is often rough, above all where it was found with X-rays, which hardly see H and put it too near the atom that it is bonded to. One Fe atom's 6 nearest N in the measured crystal lie at a mean of 2.18 Å, and in the relaxed one the same atoms lie at a mean of 1.95 Å. Either the calculation or the measurement may be at fault, since published coordinates are often much less sure than the cell."], "notes_on_the_results": {"notes": ["DFT reaches this structure both by itself and after a learned potential has taken the relaxation's first steps. No distortion of lower symmetry was looked for, except any that an order of spins or orbitals brings, so the crystal may be unstable against one.", "Its volume ends 9% smaller than in the measured structure from which it began. The calculation leaves out thermal and zero-point expansion.", "An atom of Fe has a shortest bond of 1.91 Å, against 2.11 in the starting structure. So it may have ended in a lower spin state than the real crystal's, and then the structure, moments and gap aren't the real one's.", "The strongest bonds, judged by their lengths, form chains, and the shortest contact between those is H–H at 2.23 Å. Between atoms other than H it is N–N at 3.16 Å.", "The formation energy is relative to ferromagnetic bcc Fe, graphite, N₂ molecules, H₂ molecules and orthorhombic S₈.", "This is the lowest state found from 14 collinear starts. The list's distances and energies, per Fe, are from rougher runs with fewer k-points, on one structure close to the final one. With the two compared states relaxed and with the full k-points, this state lies 335 meV per Fe below parallel spins. The list leaves out further states, from +0.3 up.", "The band gap is indirect, from the zone-boundary point k = (0.5, 0, 0) to a point near k = (0.28, −0.07, 0.53). The least direct gap lies at the zone-boundary point k = (0.5, 0, 0.5). Here k is in the reciprocal axes of the conventional cell."]}, "run_times": {"relaxation_and_ground_state": ["The learned potential PET-OMat, first guess at the structure, which DFT may not use (53 atoms): 59 s on 4 vCPUs (Intel Xeon).", "r²SCAN+rVV10 single point, 24 runs: from 8 s (53 atoms, 12 k-points, light settings) to 56 s (106 atoms, 40 k-points, spin-polarised, light settings) on 16 vCPUs (AMD EPYC), summing to 11 min.", "r²SCAN+rVV10 relaxation, 13 runs: from 24 s (53 atoms, 80 k-points, 2 steps) to 5.8 min (106 atoms, 24 k-points, spin-polarised, 16 steps) on 16 vCPUs (AMD EPYC), summing to 25 min.", "r²SCAN+rVV10 single point with band energies, 2 runs (53 atoms, 18 k-points): 12 s (bands at 30 k-points) and 24 s (bands at 94 k-points) on 16 vCPUs (AMD EPYC).", "Together these used 9.7 vCPU-hours."]}}